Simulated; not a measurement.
{"defect": "a vacancy of Ga", "place": "2.3 Å into the In₀.₅Ga₀.₅As from interface 1, the (001) interface of In₀.₅Ga₀.₅As under InP", "stack": "In₀.₅Ga₀.₅As on InP(001)", "series": ["the Ga vacancy in a stack of In₀.₅Ga₀.₅As on InP(001), by its depth at interface 1, the (001) interface of In₀.₅Ga₀.₅As under InP"], "model": "The clean cell has 192 atoms and is 11.8 × 11.8 Å in the plane. It repeats 19 Å of In₀.₅Ga₀.₅As and 16 Å of InP, with no vacuum. The cell is a coherent (001) superlattice of 19 Å of In₀.₅Ga₀.₅As and 16 Å of InP, with InP's r²SCAN lattice constant in the plane (a = 5.907 Å). The In₀.₅Ga₀.₅As is stretched by 0.3%. An alloy is ordered, so that each site's four neighbours have their sublattice's mean composition, and its band edges differ somewhat from a random one's. Both interfaces have In–As bonds. It was built from the ideal lattices, and r²SCAN relaxed its atoms and its period.", "method": "Plane-wave PAW DFT in our DFT code, with waves that fade out about a cutoff of 510 eV and end at 561, the one k-point (¼, ¼, ¼) and 0.01 eV of Gaussian smearing. The meta-GGA r²SCAN and the screened hybrid HSE06 each relaxed all the atoms, at a fixed lattice. The learned potential PET-MAD, which knows no charge, relaxed 66 starts near this site and proposed 32 forms. Rough neutral single points, and then the relaxed states' orbitals, suggested which charges could be stable with the Fermi level between about -0.2 and 1.2 eV on HSE06's scale below. No charge past ±4 was tried, nor past ±2 in a cell that differs from the clean one only by an O atom or an added H. r²SCAN relaxed the likeliest forms, and some that were built by rule, with the charge +3, +2, +1, 0, −1, −2 or −3. In each charge that it held, it also relaxed any new form among the lowest two that another learned potential found from those forms and 32 or more distortions. That search had two rounds, whose starts and forms are counted together, repeats included. The second had more and other distortions, and handed up to twice as many forms to r²SCAN. HSE06 relaxed the lowest of them and further starts, with the charge +3, +2, +1, 0, −1, −2 or −3. Each charge's lowest state was then solved again, in every functional, with a free spin and a search for lower electronic states. A charge counts only if it stays at the defect. Its periodic images are removed by this study's own solution of Komsa and Pasquarello's model, with a Gaussian charge and a fitted dipole between layers of calculated permittivity, lined up at the far atoms. As a check, HSE06 relaxed each state again in a cell of twice the area, without that search. A layer's band edges are calculated apart, in the same functional on a k-mesh, and lined up by the potential at its inner atoms. They are the bulk material's, and lack a thin layer's confinement, though a monolayer's are those of the lone sheet. A crystal's have r²SCAN's shift from spin–orbit coupling, which nothing else has, and a glass's lie in the tails of its bands. No energy has vibrations or temperature.", "known_errors": "Against 10 measured levels of dangling bonds at Si and SiC under SiO₂, HSE06 was 0.58 eV off on average (28% of the gap). That failed our check, as it did no better between like cases than predicting no change. On Si its +1/0 levels were on average 0.31 eV too low (28%), and its 0/−1 levels 0.13 eV too high (12%). On SiC those of a C adatom over a second-layer C, which may not be the measured centre, were 2.01 eV too high (62%). Against 46 measured levels of main-group defects in bulk crystals, placed in the middle of such stacks' channels, HSE06 gave a value for 43, and was 0.13 eV off on average (7% of the gap). That missed our marks, but beat predicting no change between like cases. Against 24 measured levels of transition metals placed likewise, HSE06 was 0.18 eV off on average (13% of the gap). That passed our check. Against 7 measured valence offsets of heterojunctions, HSE06 was 0.12 eV off on average (23% of their size). That missed our marks, but beat predicting no change between like cases. HSE06's isotropic hyperfine couplings were a median of 22% from 9 measured ones. That missed our marks, but beat predicting no change between like cases. This stack's HSE06 barrier for holes from In₀.₅Ga₀.₅As into InP, as a mean over its interfaces, is 0.11 eV (33%) over the median of 3 laboratories' measurements. A 4×4 k-mesh moved r²SCAN's formation energies of seven defects by up to 0.03 eV (about 1%) in a stack on Si that is 12 Å wide, and a Si vacancy's by 0.18 eV (about 5%) in one of 11 Å. The search for forms had one round unless the method says two, and it can miss a lower one, above all in a glass. After one round, a harder search put some charge over 0.1 eV lower in r²SCAN in 18 of 70 random defects, by 0.55 eV on average (19% of those formation energies) and up to 1.3. After two, a third round did so in 8 of 50 others, by 0.47 eV on average (23% of those formation energies) and up to 1.0. A state with fewer than two unpaired electrons had our DFT code's light search for lower electronic states, and its standard one lowered none of 180 such states. In 139 defects, VASP's r²SCAN levels on the same structures differed by 0.02 eV on average (0.8% of the first layer's HSE06 gap).", "notes": ["In HSE06's charge +3, +2, +1, 0 and −1 a neighbouring As has moved into the vacant site and left its own, which makes another defect. So a level between such a charge and another joins two different defects.", "In charge −1 the atoms ended in different forms in HSE06 and r²SCAN, so part of their difference is one of structure.", "A cell of twice the area moves HSE06's energy of charge +1 by +0.18 eV, 0 by +0.18 eV and −1 by +0.19 eV, so the values aren't converged to better than that.", "At a level outside the gap of In₀.₅Ga₀.₅As, one of the two charges would in time give its carrier to those bands. It stays at the defect here, since this thin cell's gap is wider or its own atoms hold it."], "conventions": "Edges, levels and orbitals count from each functional's own valence edge of In₀.₅Ga₀.₅As, where that layer comes nearest to the defect. A formation energy has the Fermi level there, and exchanges atoms with α-Ga. A solid element has its r²SCAN structure, a dense k-mesh, and no spin unless it's Cr, Mn, Fe, Co or Ni. A hybrid's energy for a metal is a doubtful zero, as the program often warned there of an unstable state, and its search lowered Co and Ni by 0.1 to 0.3 eV an atom. Atoms keep their numbers in the clean stack. The near atoms' places count from the defect's centre, with z across the layers. Each is at its periodic image nearest that, so a bond may cross the cell's edge. An IAO charge is an atom's charge in our DFT code's intrinsic atomic orbitals. A distortion includes any shift of whole layers against each other, which so small a cell can exaggerate.", "the_site_in_the_clean_stack_in_HSE06": {"atoms": [{"atom": "Ga95", "bonds_angstrom": ["As 2.476", "As 2.477", "As 2.484", "As 2.484"], "bond_angles_degrees": [105.9, 108.7, 108.8, 109.5, 112.0, 112.0], "iao_charge": 0.11}], "distances_between_its_neighbours_angstrom": [3.95, 4.03, 4.03, 4.06, 4.11, 4.11]}, "band_edges_eV": {"HSE06": {"In₀.₅Ga₀.₅As": {"valence": 0.0, "conduction": 0.51}, "InP": {"valence": -0.46, "conduction": 0.86}}, "HISS": {"In₀.₅Ga₀.₅As": {"valence": 0.0, "conduction": 0.83}, "InP": {"valence": -0.5, "conduction": 1.2}}, "TASK": {"In₀.₅Ga₀.₅As": {"valence": 0.0, "conduction": 0.82}, "InP": {"valence": -0.47, "conduction": 1.31}}, "r²SCAN": {"In₀.₅Ga₀.₅As": {"valence": 0.0, "conduction": 0.19}, "InP": {"valence": -0.42, "conduction": 0.58}}, "G₀W₀ from HSE06, in the bulk crystal, on HSE06's scale, with no like correction to the defect's levels": {"known_error": "G₀W₀'s edges aren't shown to be better than the hybrids'. It has no vertex terms or vibrations, its gap of Si is 1.41 eV, or 26% over the 1.12 measured at room temperature, and a start from r²SCAN made seven crystals' gaps 6 to 15% narrower.", "In₀.₅Ga₀.₅As": {"valence": -0.54, "conduction": 0.13}, "InP": {"valence": -1.03, "conduction": 0.44}}}, "lowest held charges as the Fermi level rises through the gap of In₀.₅Ga₀.₅As": {"HSE06": ["+1"], "HISS": ["+3", "+1", "−2", "−3"], "TASK": ["+1", "−2", "−3"], "r²SCAN": ["+1"]}, "charge_transition_levels": [{"charges": "+3/+2", "eV": {"HSE06": 0.17, "HISS": 0.39, "TASK": -0.05}, "against In₀.₅Ga₀.₅As": {"in the gap": ["HSE06", "HISS"], "under the valence edge": ["TASK"]}, "in_HSE06": {"both_charges_can_be_the_lowest": false, "from the edges of In₀.₅Ga₀.₅As, eV": {"over_valence": 0.17, "under_conduction": 0.34}, "from the edges of InP, eV": {"over_valence": 0.64, "under_conduction": 0.69}, "at the fixed atoms of charge +3": {"vertical_level_eV": 0.71, "relaxation_energy_eV": 0.54}, "eV in a cell of twice the area": 0.12}}, {"charges": "+3/+1", "eV": {"HSE06": -0.19, "HISS": 0.04, "TASK": -0.35, "r²SCAN": -0.43}, "against In₀.₅Ga₀.₅As": {"under the valence edge": ["HSE06", "TASK", "r²SCAN"], "in the gap": ["HISS"]}, "in_HSE06": {"both_charges_can_be_the_lowest": true, "mass_weighted_distortion_angstrom_root_u": 32.9, "note": "The two charges differ in their bonds, so the distortion and any relaxation energy include that rebonding, which may have a barrier.", "from the edges of In₀.₅Ga₀.₅As, eV": {"over_valence": -0.19, "under_conduction": 0.7}, "from the edges of InP, eV": {"over_valence": 0.28, "under_conduction": 1.04}, "eV in a cell of twice the area": -0.12}}, {"charges": "+2/+1", "eV": {"HSE06": -0.54, "HISS": -0.32, "TASK": -0.65}, "against In₀.₅Ga₀.₅As": {"under the valence edge": ["HSE06", "HISS", "TASK"]}, "in_HSE06": {"both_charges_can_be_the_lowest": false, "mass_weighted_distortion_angstrom_root_u": 33.4, "note": "The two charges differ in their bonds, so the distortion and any relaxation energy include that rebonding, which may have a barrier.", "from the edges of In₀.₅Ga₀.₅As, eV": {"over_valence": -0.54, "under_conduction": 1.06}, "from the edges of InP, eV": {"over_valence": -0.08, "under_conduction": 1.4}, "at the fixed atoms of charge +2": {"vertical_level_eV": 0.1, "relaxation_energy_eV": 0.64}, "eV in a cell of twice the area": -0.37}}, {"charges": "+1/0", "eV": {"HSE06": 0.67, "HISS": 0.85, "TASK": 0.55, "r²SCAN": 0.43}, "against In₀.₅Ga₀.₅As": {"over the conduction edge": ["HSE06", "HISS", "r²SCAN"], "in the gap": ["TASK"]}, "in_HSE06": {"both_charges_can_be_the_lowest": false, "mass_weighted_distortion_angstrom_root_u": 6.7, "note": "The two charges differ in their bonds, so the distortion and any relaxation energy include that rebonding, which may have a barrier.", "from the edges of In₀.₅Ga₀.₅As, eV": {"over_valence": 0.67, "under_conduction": -0.15}, "from the edges of InP, eV": {"over_valence": 1.13, "under_conduction": 0.19}, "at the fixed atoms of charge +1": {"vertical_level_eV": 0.96, "relaxation_energy_eV": 0.3}, "at the fixed atoms of charge 0": {"vertical_level_eV": 0.42, "relaxation_energy_eV": 0.25}, "eV in a cell of twice the area": 0.67}}, {"charges": "+1/−2", "eV": {"HSE06": 0.53, "HISS": 0.66, "TASK": 0.35, "r²SCAN": 0.27}, "against In₀.₅Ga₀.₅As": {"over the conduction edge": ["HSE06", "r²SCAN"], "in the gap": ["HISS", "TASK"]}, "in_HSE06": {"both_charges_can_be_the_lowest": true, "mass_weighted_distortion_angstrom_root_u": 20.9, "note": "The two charges differ in their bonds, so the distortion and any relaxation energy include that rebonding, which may have a barrier.", "from the edges of In₀.₅Ga₀.₅As, eV": {"over_valence": 0.53, "under_conduction": -0.02}, "from the edges of InP, eV": {"over_valence": 0.99, "under_conduction": 0.33}, "eV in a cell of twice the area": 0.52}}, {"charges": "0/−1", "eV": {"HSE06": 0.73, "HISS": 0.98, "TASK": 0.75, "r²SCAN": 0.28}, "against In₀.₅Ga₀.₅As": {"over the conduction edge": ["HSE06", "HISS", "r²SCAN"], "in the gap": ["TASK"]}, "in_HSE06": {"both_charges_can_be_the_lowest": false, "that without the shift of the whole In₀.₅Ga₀.₅As against the rest": 9.0, "note": "The two charges differ in their bonds, so the distortion and any relaxation energy include that rebonding, which may have a barrier.", "from the edges of In₀.₅Ga₀.₅As, eV": {"over_valence": 0.73, "under_conduction": -0.22}, "from the edges of InP, eV": {"over_valence": 1.19, "under_conduction": 0.13}, "at the fixed atoms of charge 0": {"vertical_level_eV": 0.99, "relaxation_energy_eV": 0.26}, "at the fixed atoms of charge −1": {"vertical_level_eV": 0.2, "relaxation_energy_eV": 0.53}, "eV in a cell of twice the area": 0.74}}, {"charges": "−1/−2", "eV": {"HSE06": 0.19, "HISS": 0.17, "TASK": -0.25, "r²SCAN": 0.09}, "against In₀.₅Ga₀.₅As": {"in the gap": ["HSE06", "HISS", "r²SCAN"], "under the valence edge": ["TASK"]}, "in_HSE06": {"both_charges_can_be_the_lowest": false, "mass_weighted_distortion_angstrom_root_u": 17.3, "note": "The two charges differ in their bonds, so the distortion and any relaxation energy include that rebonding, which may have a barrier.", "from the edges of In₀.₅Ga₀.₅As, eV": {"over_valence": 0.19, "under_conduction": 0.32}, "from the edges of InP, eV": {"over_valence": 0.66, "under_conduction": 0.66}, "at the fixed atoms of charge −2": {"vertical_level_eV": 0.12, "relaxation_energy_eV": 0.08}, "eV in a cell of twice the area": 0.15}}, {"charges": "−2/−3", "eV": {"HSE06": 0.56, "HISS": 0.71, "TASK": 0.54, "r²SCAN": 0.42}, "against In₀.₅Ga₀.₅As": {"over the conduction edge": ["HSE06", "r²SCAN"], "in the gap": ["HISS", "TASK"]}, "in_HSE06": {"both_charges_can_be_the_lowest": true, "from the edges of In₀.₅Ga₀.₅As, eV": {"over_valence": 0.56, "under_conduction": -0.05}, "from the edges of InP, eV": {"over_valence": 1.03, "under_conduction": 0.29}, "at the fixed atoms of charge −2": {"vertical_level_eV": 0.7, "relaxation_energy_eV": 0.14}, "at the fixed atoms of charge −3": {"vertical_level_eV": 0.45, "relaxation_energy_eV": 0.11}, "eV in a cell of twice the area": 0.44}}], "U = E(q+1) + E(q−1) − 2E(q), in eV, by q": {"+2": {"HSE06": -0.71, "HISS": -0.71, "TASK": -0.6}, "+1": {"HSE06": 1.21, "HISS": 1.17, "TASK": 1.19}, "0": {"HSE06": 0.06, "HISS": 0.13, "TASK": 0.2, "r²SCAN": -0.14}, "−1": {"HSE06": -0.54, "HISS": -0.81, "TASK": -1.0, "r²SCAN": -0.19}, "−2": {"HSE06": 0.37, "HISS": 0.54, "TASK": 0.78, "r²SCAN": 0.33}}, "charge_states": [{"charge": "+3", "formation_energy_eV": {"HSE06": 3.06, "HISS": 3.05, "r²SCAN": 3.67}, "in_HSE06": {"net_spin_moment_mu_B": 0, "atoms": [{"atom": "As103", "bonds_angstrom": {"As88": 2.461, "In89": 2.649, "In111": 2.661, "In105": 2.661}, "bond_angles_degrees": [105.7, 105.9, 107.3, 107.4, 110.8, 119.0], "iao_charge": -0.14, "iao_charge_in_the_clean_stack": -0.22}, {"atom": "As100", "bonds_angstrom": {"As88": 2.477, "In92": 2.658, "In107": 2.667, "In112": 2.674}, "bond_angles_degrees": [104.3, 104.4, 107.9, 109.4, 109.9, 119.7], "iao_charge": -0.14, "iao_charge_in_the_clean_stack": -0.22}, {"atom": "As83", "bonds_angstrom": {"As88": 2.5, "Ga79": 2.523, "In91": 2.655, "In75": 2.662}, "bond_angles_degrees": [106.1, 107.0, 107.5, 110.7, 110.8, 114.3], "iao_charge": -0.09, "iao_charge_in_the_clean_stack": -0.17}, {"atom": "As88", "bonds_angstrom": {"As103": 2.461, "As100": 2.477, "As83": 2.5}, "bond_angles_degrees": [102.0, 104.6, 104.9], "iao_charge": 0.12, "iao_charge_in_the_clean_stack": -0.17}, {"atom": "In73", "bonds_angstrom": {"As66": 2.566, "As71": 2.567, "As81": 2.57}, "bond_angles_degrees": [115.5, 117.8, 119.4], "iao_charge": 0.37, "iao_charge_in_the_clean_stack": 0.24}, {"atom": "Ga80", "bonds_angstrom": {"As72": 2.404, "As68": 2.41, "As84": 2.417}, "bond_angles_degrees": [117.4, 119.2, 120.1], "iao_charge": 0.24, "iao_charge_in_the_clean_stack": 0.1}, {"atom": "In90", "bonds_angstrom": {"As98": 2.56, "As104": 2.568, "As82": 2.576}, "bond_angles_degrees": [115.8, 117.0, 121.5], "iao_charge": 0.37, "iao_charge_in_the_clean_stack": 0.25}], "distances_across_the_defect_angstrom": {"As103–As88": 2.46, "As100–As88": 2.48, "As83–As88": 2.5, "As103–As100": 3.84, "As103–As83": 3.93, "As100–As83": 3.95}, "new_bonds_angstrom": {"As83–As88": 2.5, "As88–As100": 2.48, "As88–As103": 2.46}, "broken_bonds_angstrom": {"In73–As88": 4.44, "Ga80–As88": 4.64, "As88–In90": 4.45}, "largest_move_of_a_host_atom_angstrom": {"within 5 Å": 2.38, "beyond": 0.15}, "localised_orbitals": [{"eV": 0.68, "spin": "both", "filling": 0.0, "share_on_the_near_atoms": 0.62, "largest_shares": {"In73": 0.15, "In90": 0.14, "Ga80": 0.08, "As88": 0.07}}], "included_correction_for_periodic_images_eV": 0.21, "near_atoms_angstrom": {"As88": [0.12, -0.05, 0.01], "As83": [-1.36, 1.48, -1.3], "As100": [-1.41, -1.27, 1.53], "As103": [1.31, 1.42, 1.57], "In75": [-2.94, -0.03, -2.81], "Ga79": [0.0, 2.92, -2.86], "In92": [-2.94, -2.92, 0.1], "In89": [2.93, 2.95, 0.13], "In91": [-2.98, 2.97, 0.19], "In112": [-0.01, -2.89, 3.13], "In105": [2.89, 0.01, 3.19], "In107": [-2.99, 0.09, 3.19], "In111": [-0.09, 3.03, 3.16], "In73": [3.25, 0.24, -3.12], "In90": [3.24, -3.2, 0.36], "Ga80": [-0.29, -3.32, -3.26], "As71": [1.32, 1.41, -4.34], "As68": [-1.37, -1.47, -4.36], "As84": [-1.36, -4.42, -1.39], "As98": [4.49, -1.31, 1.55], "As104": [1.35, -4.5, 1.52], "As81": [4.59, 1.54, -1.35], "As72": [1.41, -4.55, -4.44], "As66": [4.57, -1.55, -4.39], "As82": [4.56, -4.45, -1.46]}}, "change of HSE06's formation energy in a cell of twice the area, eV": 0.06, "higher_forms_without_the_electronic_search": {"HSE06": [{"eV_higher": 0.08, "net_spin_moment_mu_B": 0, "new_bonds_angstrom": {"As83–As103": 2.49, "As88–As103": 2.48, "As100–As103": 2.48}, "broken_bonds_angstrom": {"In89–As103": 4.45, "As103–In105": 4.57, "As103–In111": 4.61}}], "r²SCAN": [{"eV_higher": 0.08, "net_spin_moment_mu_B": 0, "new_bonds_angstrom": {"As83–As103": 2.5, "As88–As103": 2.49, "As100–As103": 2.49}, "broken_bonds_angstrom": {"In89–As103": 4.4, "As103–In105": 4.53, "As103–In111": 4.58}}]}}, {"charge": "+2", "formation_energy_eV": {"HSE06": 3.23, "HISS": 3.44}, "in_HSE06": {"net_spin_moment_mu_B": 1, "atoms": [{"atom": "As103", "bonds_angstrom": {"As88": 2.462, "In111": 2.656, "In89": 2.658, "In105": 2.66}, "bond_angles_degrees": [105.3, 106.8, 107.2, 108.2, 110.3, 118.4], "iao_charge": -0.15, "iao_charge_in_the_clean_stack": -0.22}, {"atom": "As100", "bonds_angstrom": {"As88": 2.477, "In107": 2.66, "In92": 2.662, "In112": 2.67}, "bond_angles_degrees": [104.4, 106.2, 108.5, 108.6, 109.3, 118.9], "iao_charge": -0.15, "iao_charge_in_the_clean_stack": -0.22}, {"atom": "As83", "bonds_angstrom": {"As88": 2.498, "Ga79": 2.52, "In91": 2.661, "In75": 2.664}, "bond_angles_degrees": [106.5, 107.0, 107.8, 109.4, 111.8, 114.1], "iao_charge": -0.09, "iao_charge_in_the_clean_stack": -0.17}, {"atom": "As88", "bonds_angstrom": {"As103": 2.462, "As100": 2.477, "As83": 2.498}, "bond_angles_degrees": [103.1, 105.1, 105.2], "iao_charge": 0.14, "iao_charge_in_the_clean_stack": -0.17}, {"atom": "In73", "bonds_angstrom": {"As66": 2.635, "As81": 2.638, "As71": 2.682}, "bond_angles_degrees": [104.5, 105.1, 106.4], "iao_charge": 0.18, "iao_charge_in_the_clean_stack": 0.24}, {"atom": "Ga80", "bonds_angstrom": {"As72": 2.407, "As68": 2.411, "As84": 2.418}, "bond_angles_degrees": [117.5, 119.1, 119.3], "iao_charge": 0.23, "iao_charge_in_the_clean_stack": 0.1}, {"atom": "In90", "bonds_angstrom": {"As98": 2.609, "As82": 2.626, "As104": 2.67}, "bond_angles_degrees": [104.8, 108.3, 110.0], "iao_charge": 0.21, "iao_charge_in_the_clean_stack": 0.25}], "distances_across_the_defect_angstrom": {"As103–As88": 2.46, "As100–As88": 2.48, "As83–As88": 2.5, "As103–As100": 3.87, "As103–As83": 3.94, "As100–As83": 3.95}, "new_bonds_angstrom": {"As83–As88": 2.5, "As88–As100": 2.48, "As88–As103": 2.46}, "broken_bonds_angstrom": {"In73–As88": 3.94, "Ga80–As88": 4.65, "As88–In90": 4.0}, "largest_move_of_a_host_atom_angstrom": {"within 5 Å": 2.41, "beyond": 0.15}, "hirshfeld_spins": {"In73": 0.22, "In90": 0.17, "As66": 0.07, "As82": 0.06}, "hyperfine_couplings_MHz": [{"atom": "In73", "isotope": "In-115", "isotropic": 780.8, "principal_values": [705.4, 713.7, 923.3]}, {"atom": "As88", "isotope": "As-75", "isotropic": 472.7, "principal_values": [464.9, 468.6, 484.7]}, {"atom": "In90", "isotope": "In-115", "isotropic": 331.5, "principal_values": [271.6, 279.0, 443.8]}, {"atom": "As66", "isotope": "As-75", "isotropic": 18.2, "principal_values": [-6.8, -5.1, 66.5]}], "localised_orbitals": [{"eV": 0.07, "spin": "down", "filling": 0.0, "share_on_the_near_atoms": 0.53, "largest_shares": {"In73": 0.19, "In90": 0.16, "As66": 0.05, "As82": 0.05}}, {"eV": 1.2, "spin": "up", "filling": 0.0, "share_on_the_near_atoms": 0.46, "largest_shares": {"As88": 0.1, "As83": 0.06, "Ga80": 0.05, "In90": 0.04}}, {"eV": 1.23, "spin": "down", "filling": 0.0, "share_on_the_near_atoms": 0.46, "largest_shares": {"As88": 0.12, "As83": 0.08, "Ga79": 0.04, "As100": 0.04}}], "included_correction_for_periodic_images_eV": 0.1, "near_atoms_angstrom": {"As88": [0.1, -0.03, 0.02], "As83": [-1.37, 1.49, -1.3], "As100": [-1.43, -1.27, 1.53], "As103": [1.32, 1.45, 1.57], "In73": [2.99, -0.25, -2.65], "Ga79": [0.04, 2.87, -2.87], "In75": [-2.96, -0.06, -2.79], "In90": [3.01, -2.76, -0.11], "In92": [-2.96, -2.9, 0.07], "In89": [2.95, 2.95, 0.1], "In112": [0.02, -2.91, 3.06], "In91": [-2.98, 3.01, 0.18], "In105": [2.91, 0.02, 3.14], "In107": [-3.0, 0.1, 3.18], "In111": [-0.08, 3.06, 3.15], "As71": [1.4, 1.27, -4.19], "Ga80": [-0.27, -3.32, -3.24], "As104": [1.45, -4.35, 1.36], "As68": [-1.37, -1.48, -4.34], "As84": [-1.38, -4.43, -1.4], "As98": [4.46, -1.32, 1.51], "As81": [4.53, 1.47, -1.38], "As66": [4.54, -1.55, -4.34], "As82": [4.55, -4.41, -1.46], "As72": [1.41, -4.57, -4.43]}}, "change of HSE06's formation energy in a cell of twice the area, eV": 0.01}, {"charge": "+1", "formation_energy_eV": {"HSE06": 2.69, "HISS": 3.13, "r²SCAN": 2.82}, "in_HSE06": {"net_spin_moment_mu_B": 0, "atoms": [{"atom": "As103", "bonds_angstrom": {"As100": 2.476, "In89": 2.639, "In105": 2.661, "In111": 2.667}, "bond_angles_degrees": [103.3, 108.1, 108.2, 109.5, 111.3, 115.7], "iao_charge": -0.15, "iao_charge_in_the_clean_stack": -0.22}, {"atom": "As100", "bonds_angstrom": {"As103": 2.476, "As83": 2.481, "As88": 2.493}, "bond_angles_degrees": [104.4, 105.4, 105.7], "iao_charge": 0.13, "iao_charge_in_the_clean_stack": -0.22}, {"atom": "As83", "bonds_angstrom": {"As100": 2.481, "Ga79": 2.502, "In75": 2.661, "In91": 2.665}, "bond_angles_degrees": [102.5, 103.4, 106.0, 112.2, 112.2, 119.0], "iao_charge": -0.1, "iao_charge_in_the_clean_stack": -0.17}, {"atom": "As88", "bonds_angstrom": {"As100": 2.493, "Ga80": 2.522, "In73": 2.641, "In90": 2.664}, "bond_angles_degrees": [106.4, 108.2, 108.2, 108.8, 111.8, 113.2], "iao_charge": -0.1, "iao_charge_in_the_clean_stack": -0.17}, {"atom": "In92", "bonds_angstrom": {"As102": 2.667, "As84": 2.72, "As86": 2.722}, "bond_angles_degrees": [96.9, 98.8, 101.4], "iao_charge": 0.14, "iao_charge_in_the_clean_stack": 0.25}, {"atom": "In107", "bonds_angstrom": {"P118": 2.556, "P115": 2.614, "As101": 2.664}, "bond_angles_degrees": [100.7, 105.3, 106.4], "iao_charge": 0.21, "iao_charge_in_the_clean_stack": 0.28}, {"atom": "In112", "bonds_angstrom": {"P116": 2.535, "P120": 2.578, "As104": 2.65}, "bond_angles_degrees": [104.6, 108.5, 109.7], "iao_charge": 0.26, "iao_charge_in_the_clean_stack": 0.29}], "distances_across_the_defect_angstrom": {"As103–As100": 2.48, "As100–As83": 2.48, "As100–As88": 2.49, "As103–As83": 3.92, "As103–As88": 3.95, "As83–As88": 3.97}, "new_bonds_angstrom": {"As83–As100": 2.48, "As88–As100": 2.49, "As100–As103": 2.48}, "broken_bonds_angstrom": {"In92–As100": 3.82, "As100–In107": 4.04, "As100–In112": 4.2}, "largest_move_of_a_host_atom_angstrom": {"within 5 Å": 2.4, "beyond": 0.17}, "localised_orbitals": [{"eV": 0.95, "spin": "both", "filling": 0.0, "share_on_the_near_atoms": 0.46, "largest_shares": {"In92": 0.15, "In112": 0.13, "In107": 0.06, "As86": 0.05}}, {"eV": 1.24, "spin": "both", "filling": 0.0, "share_on_the_near_atoms": 0.49, "largest_shares": {"As100": 0.13, "As83": 0.06, "As88": 0.06, "As103": 0.04}}, {"eV": 1.95, "spin": "both", "filling": 0.0, "share_on_the_near_atoms": 0.47, "largest_shares": {"As100": 0.13, "As83": 0.05, "As88": 0.04, "Ga79": 0.03}}], "included_correction_for_periodic_images_eV": 0.04, "near_atoms_angstrom": {"As100": [-0.08, -0.02, 0.05], "As88": [1.41, -1.37, -1.42], "As103": [1.43, 1.4, 1.4], "As83": [-1.26, 1.57, -1.45], "In92": [-2.76, -2.71, 0.54], "Ga80": [-0.01, -2.88, -2.85], "In75": [-2.92, 0.01, -2.81], "In90": [2.96, -2.89, 0.12], "In107": [-2.88, -0.37, 2.95], "In91": [-2.92, 2.96, 0.11], "In111": [-0.06, 2.89, 3.03], "In73": [3.04, 0.11, -2.88], "In105": [2.9, -0.06, 3.07], "Ga79": [0.09, 3.05, -2.94], "In89": [3.0, 3.02, 0.02], "In112": [-0.24, -2.97, 3.04], "As84": [-1.37, -4.22, -1.25], "As86": [-4.4, -1.5, -1.26], "As101": [-4.39, 1.3, 1.52], "P115": [-1.53, 1.32, 4.41], "As104": [1.36, -4.44, 1.52], "P120": [1.36, -1.54, 4.47], "As102": [-4.47, -4.5, 1.52], "P118": [-4.46, -1.57, 4.56], "P116": [-1.56, -4.48, 4.59]}}, "change of HSE06's formation energy in a cell of twice the area, eV": 0.18, "higher_forms_without_the_electronic_search": {"r²SCAN": [{"eV_higher": 0.24, "net_spin_moment_mu_B": 0, "new_bonds_angstrom": {"In75–In91": 2.99, "As83–As88": 2.5, "As83–As100": 2.48, "As83–As103": 2.48}, "broken_bonds_angstrom": {"In75–As83": 3.82, "Ga79–As83": 4.63, "As83–In91": 3.82}}]}}, {"charge": "0", "formation_energy_eV": {"HSE06": 3.36, "HISS": 3.97, "r²SCAN": 3.24}, "in_HSE06": {"net_spin_moment_mu_B": 1, "atoms": [{"atom": "As103", "bonds_angstrom": {"As100": 2.503, "In89": 2.641, "In105": 2.67, "In111": 2.674}, "bond_angles_degrees": [103.0, 106.5, 108.1, 109.1, 112.3, 116.8], "iao_charge": -0.17, "iao_charge_in_the_clean_stack": -0.22}, {"atom": "As100", "bonds_angstrom": {"As83": 2.487, "As88": 2.498, "As103": 2.503}, "bond_angles_degrees": [103.5, 104.5, 105.7], "iao_charge": 0.14, "iao_charge_in_the_clean_stack": -0.22}, {"atom": "As83", "bonds_angstrom": {"As100": 2.487, "Ga79": 2.502, "In75": 2.661, "In91": 2.671}, "bond_angles_degrees": [102.9, 103.0, 105.3, 112.2, 112.4, 119.4], "iao_charge": -0.1, "iao_charge_in_the_clean_stack": -0.17}, {"atom": "As88", "bonds_angstrom": {"As100": 2.498, "Ga80": 2.524, "In73": 2.641, "In90": 2.673}, "bond_angles_degrees": [106.7, 107.5, 108.6, 108.7, 111.8, 113.3], "iao_charge": -0.1, "iao_charge_in_the_clean_stack": -0.17}, {"atom": "In92", "bonds_angstrom": {"As102": 2.686, "As86": 2.687, "As84": 2.702}, "bond_angles_degrees": [100.4, 101.6, 101.6], "iao_charge": 0.1, "iao_charge_in_the_clean_stack": 0.25}, {"atom": "In107", "bonds_angstrom": {"P118": 2.591, "P115": 2.637, "As101": 2.769, "In112": 3.132}, "bond_angles_degrees": [96.2, 97.8, 100.2, 101.4, 104.0, 150.8], "iao_charge": 0.16, "iao_charge_in_the_clean_stack": 0.28}, {"atom": "In112", "bonds_angstrom": {"P116": 2.58, "P120": 2.6, "As104": 2.758, "In107": 3.132}, "bond_angles_degrees": [99.3, 99.4, 99.9, 101.6, 106.7, 146.0], "iao_charge": 0.18, "iao_charge_in_the_clean_stack": 0.29}], "distances_across_the_defect_angstrom": {"As100–As83": 2.49, "As100–As88": 2.5, "As103–As100": 2.5, "As103–As83": 3.92, "As103–As88": 3.96, "As83–As88": 3.97}, "new_bonds_angstrom": {"As83–As100": 2.49, "As88–As100": 2.5, "As100–As103": 2.5, "In107–In112": 3.13}, "broken_bonds_angstrom": {"In92–As100": 3.77, "As100–In107": 3.87, "As100–In112": 4.0}, "largest_move_of_a_host_atom_angstrom": {"within 5 Å": 2.33, "beyond": 0.13}, "hirshfeld_spins": {"In92": 0.26, "In112": 0.09, "In107": 0.07, "As86": 0.07}, "hyperfine_couplings_MHz": [{"atom": "In92", "isotope": "In-115", "isotropic": 3578.4, "principal_values": [3513.9, 3520.7, 3700.6]}, {"atom": "In112", "isotope": "In-115", "isotropic": 801.0, "principal_values": [770.5, 779.6, 852.9]}, {"atom": "In107", "isotope": "In-115", "isotropic": 237.6, "principal_values": [212.5, 223.7, 276.5]}, {"atom": "As86", "isotope": "As-75", "isotropic": 162.2, "principal_values": [140.8, 144.4, 201.5]}], "localised_orbitals": [{"eV": 0.43, "spin": "up", "filling": 1.0, "share_on_the_near_atoms": 0.5, "largest_shares": {"In92": 0.22, "In112": 0.08, "In107": 0.07, "As86": 0.06}}, {"eV": 1.0, "spin": "down", "filling": 0.0, "share_on_the_near_atoms": 0.5, "largest_shares": {"In92": 0.2, "In112": 0.07, "In107": 0.06, "As86": 0.05}}, {"eV": 1.36, "spin": "up", "filling": 0.0, "share_on_the_near_atoms": 0.43, "largest_shares": {"As100": 0.12, "As88": 0.06, "As83": 0.05, "As103": 0.03}}, {"eV": 1.38, "spin": "down", "filling": 0.0, "share_on_the_near_atoms": 0.42, "largest_shares": {"As100": 0.12, "As88": 0.06, "As83": 0.05, "In90": 0.03}}], "included_correction_for_periodic_images_eV": -0.01, "near_atoms_angstrom": {"As100": [-0.14, -0.08, 0.06], "As103": [1.4, 1.37, 1.4], "As88": [1.38, -1.4, -1.42], "As83": [-1.29, 1.54, -1.44], "In92": [-2.81, -2.71, 0.35], "In107": [-2.63, -0.5, 2.99], "In75": [-2.95, 0.0, -2.83], "Ga80": [-0.03, -2.91, -2.87], "In112": [-0.38, -2.68, 3.08], "In90": [2.92, -2.92, 0.16], "In91": [-2.94, 2.92, 0.15], "In73": [3.02, 0.1, -2.85], "Ga79": [0.07, 3.03, -2.92], "In111": [-0.05, 2.9, 3.05], "In89": [2.98, 3.0, 0.06], "In105": [2.91, -0.05, 3.09], "As84": [-1.38, -4.28, -1.31], "As101": [-4.3, 1.19, 1.58], "As104": [1.25, -4.35, 1.6], "P115": [-1.51, 1.37, 4.47], "As86": [-4.5, -1.51, -1.36], "P120": [1.43, -1.52, 4.53], "As102": [-4.46, -4.5, 1.49], "P118": [-4.42, -1.55, 4.55], "P116": [-1.52, -4.44, 4.58]}}, "change of HSE06's formation energy in a cell of twice the area, eV": 0.18, "higher_forms_without_the_electronic_search": {"r²SCAN": [{"eV_higher": 0.32, "net_spin_moment_mu_B": 1, "new_bonds_angstrom": {"In75–In91": 2.98, "As83–As88": 2.5, "As83–As100": 2.48, "As83–As103": 2.49}, "broken_bonds_angstrom": {"In75–As83": 3.86, "Ga79–As83": 4.15, "As83–In91": 3.72}}, {"eV_higher": 0.48, "net_spin_moment_mu_B": 1}, {"eV_higher": 0.73, "net_spin_moment_mu_B": 1, "new_bonds_angstrom": {"As88–As100": 2.64}, "broken_bonds_angstrom": {"As100–In107": 3.75}}]}}, {"charge": "−1", "formation_energy_eV": {"HSE06": 4.09, "HISS": 4.95, "r²SCAN": 3.53}, "in_HSE06": {"net_spin_moment_mu_B": 0, "atoms": [{"atom": "As103", "bonds_angstrom": {"In89": 2.589, "In105": 2.599, "In111": 2.605}, "bond_angles_degrees": [99.9, 102.3, 103.3], "iao_charge": -0.3, "iao_charge_in_the_clean_stack": -0.22}, {"atom": "As100", "bonds_angstrom": {"As88": 2.512, "As83": 2.531, "In92": 2.955}, "bond_angles_degrees": [101.8, 102.2, 106.7], "iao_charge": 0.08, "iao_charge_in_the_clean_stack": -0.22}, {"atom": "As83", "bonds_angstrom": {"As100": 2.531, "Ga79": 2.534, "In75": 2.625, "In91": 2.661}, "bond_angles_degrees": [98.2, 105.7, 106.1, 108.4, 111.3, 125.4], "iao_charge": -0.11, "iao_charge_in_the_clean_stack": -0.17}, {"atom": "As88", "bonds_angstrom": {"Ga80": 2.486, "As100": 2.512, "In73": 2.668, "In90": 2.673}, "bond_angles_degrees": [102.3, 104.5, 107.8, 111.4, 111.7, 119.1], "iao_charge": -0.1, "iao_charge_in_the_clean_stack": -0.17}, {"atom": "In107", "bonds_angstrom": {"P118": 2.592, "P115": 2.61, "As101": 2.764, "In112": 3.138}, "bond_angles_degrees": [96.8, 99.6, 101.0, 101.1, 106.7, 147.4], "iao_charge": 0.17, "iao_charge_in_the_clean_stack": 0.28}, {"atom": "In112", "bonds_angstrom": {"P116": 2.596, "P120": 2.61, "As104": 2.78, "In107": 3.138}, "bond_angles_degrees": [96.8, 99.8, 100.2, 100.7, 105.9, 148.6], "iao_charge": 0.16, "iao_charge_in_the_clean_stack": 0.29}], "distances_across_the_defect_angstrom": {"As100–As88": 2.51, "As100–As83": 2.53, "As103–As100": 2.98, "As83–As88": 3.92, "As103–As83": 3.93, "As103–As88": 4.02}, "new_bonds_angstrom": {"As83–As100": 2.53, "As88–As100": 2.51, "In107–In112": 3.14}, "broken_bonds_angstrom": {"As100–In107": 3.65, "As100–In112": 3.67}, "largest_move_of_a_host_atom_angstrom": {"within 5 Å": 1.93, "beyond": 0.3}, "localised_orbitals": [{"eV": 0.23, "spin": "both", "filling": 1.0, "share_on_the_near_atoms": 0.56, "largest_shares": {"As103": 0.16, "As100": 0.13, "In92": 0.11, "As84": 0.06}}], "included_correction_for_periodic_images_eV": 0.0, "near_atoms_angstrom": {"As100": [-0.52, -0.49, 0.05], "As103": [1.38, 1.36, 1.39], "As83": [-1.39, 1.39, -1.41], "As88": [1.24, -1.53, -1.41], "In92": [-2.61, -2.58, 0.06], "In73": [2.92, 0.05, -2.74], "In107": [-2.58, -0.39, 3.06], "In112": [-0.36, -2.6, 3.05], "Ga79": [0.05, 2.92, -2.83], "In90": [2.89, -2.92, 0.17], "In91": [-2.93, 2.89, 0.16], "In75": [-3.04, -0.02, -2.89], "In111": [0.1, 2.92, 3.03], "Ga80": [-0.03, -3.03, -2.94], "In105": [2.91, 0.1, 3.07], "In89": [3.01, 3.01, 0.22], "As101": [-4.31, 1.18, 1.59], "As104": [1.23, -4.36, 1.6], "As84": [-1.37, -4.42, -1.42], "P115": [-1.44, 1.47, 4.5], "P120": [1.47, -1.46, 4.52], "P118": [-4.38, -1.5, 4.57], "P116": [-1.48, -4.38, 4.58]}}, "change of HSE06's formation energy in a cell of twice the area, eV": 0.19, "higher_forms_without_the_electronic_search": {"HSE06": [{"eV_higher": 0.02, "net_spin_moment_mu_B": 2}], "r²SCAN": [{"eV_higher": 0.11, "net_spin_moment_mu_B": 2}, {"eV_higher": 0.22, "net_spin_moment_mu_B": 0, "new_bonds_angstrom": {"As83–As100": 2.54, "As88–As100": 2.52, "In107–In112": 3.13}, "broken_bonds_angstrom": {"As100–In107": 3.65, "As100–In112": 3.68}}, {"eV_higher": 0.31, "net_spin_moment_mu_B": 0, "new_bonds_angstrom": {"As83–As103": 2.53, "In89–In105": 3.17, "As100–As103": 2.53}, "broken_bonds_angstrom": {"In89–As103": 3.4, "As103–In105": 3.58}}, {"eV_higher": 0.62, "net_spin_moment_mu_B": 0, "new_bonds_angstrom": {"As100–As103": 2.58}, "broken_bonds_angstrom": {"In89–As103": 3.84}}]}}, {"charge": "−2", "formation_energy_eV": {"HSE06": 4.28, "HISS": 5.12, "r²SCAN": 3.61}, "in_HSE06": {"net_spin_moment_mu_B": 1, "atoms": [{"atom": "As103", "bonds_angstrom": {"In105": 2.603, "In111": 2.605, "In89": 2.613}, "bond_angles_degrees": [97.5, 97.5, 98.3], "iao_charge": -0.27, "iao_charge_in_the_clean_stack": -0.22}, {"atom": "As100", "bonds_angstrom": {"In107": 2.603, "In112": 2.605, "In92": 2.613}, "bond_angles_degrees": [97.5, 97.5, 98.3], "iao_charge": -0.27, "iao_charge_in_the_clean_stack": -0.22}, {"atom": "As83", "bonds_angstrom": {"Ga79": 2.446, "In75": 2.602, "In91": 2.631}, "bond_angles_degrees": [101.1, 107.3, 107.4], "iao_charge": -0.18, "iao_charge_in_the_clean_stack": -0.17}, {"atom": "As88", "bonds_angstrom": {"Ga80": 2.446, "In73": 2.602, "In90": 2.631}, "bond_angles_degrees": [101.1, 107.3, 107.4], "iao_charge": -0.17, "iao_charge_in_the_clean_stack": -0.17}], "distances_across_the_defect_angstrom": {"As103–As100": 3.37, "As100–As88": 3.65, "As103–As83": 3.65, "As100–As83": 3.77, "As103–As88": 3.77, "As83–As88": 3.78}, "largest_move_of_a_host_atom_angstrom": {"within 5 Å": 0.33, "beyond": 0.05}, "hirshfeld_spins": {"As88": 0.25, "As83": 0.25, "As82": 0.06, "As85": 0.06}, "hyperfine_couplings_MHz": [{"atom": "As88", "isotope": "As-75", "isotropic": 286.5, "principal_values": [199.0, 202.1, 458.4]}, {"atom": "As83", "isotope": "As-75", "isotropic": 285.7, "principal_values": [198.5, 201.5, 457.0]}, {"atom": "In90", "isotope": "In-115", "isotropic": -76.1, "principal_values": [-93.4, -90.6, -44.3]}, {"atom": "In91", "isotope": "In-115", "isotropic": -76.0, "principal_values": [-93.3, -90.6, -44.2]}], "localised_orbitals": [{"eV": -0.1, "spin": "down", "filling": 1.0, "share_on_the_near_atoms": 0.48, "largest_shares": {"As100": 0.14, "As103": 0.13, "In89": 0.05, "In92": 0.05}}, {"eV": -0.05, "spin": "up", "filling": 1.0, "share_on_the_near_atoms": 0.36, "largest_shares": {"As103": 0.08, "As100": 0.06, "As83": 0.04, "As88": 0.04}}, {"eV": 0.07, "spin": "down", "filling": 1.0, "share_on_the_near_atoms": 0.5, "largest_shares": {"As83": 0.11, "As88": 0.11, "As103": 0.07, "As100": 0.06}}, {"eV": 0.14, "spin": "up", "filling": 1.0, "share_on_the_near_atoms": 0.37, "largest_shares": {"As83": 0.09, "As88": 0.09, "As82": 0.04, "As85": 0.04}}, {"eV": 0.67, "spin": "down", "filling": 0.0, "share_on_the_near_atoms": 0.61, "largest_shares": {"As88": 0.2, "As83": 0.2, "As82": 0.06, "As85": 0.06}}], "included_correction_for_periodic_images_eV": 0.11, "near_atoms_angstrom": {"As100": [-1.2, -1.18, 1.36], "As103": [1.2, 1.18, 1.36], "As83": [-1.23, 1.43, -1.36], "As88": [1.23, -1.43, -1.36], "In73": [2.9, -0.04, -2.79], "In75": [-2.9, 0.04, -2.79], "In92": [-2.85, -2.85, 0.21], "In89": [2.85, 2.85, 0.21], "In91": [-2.88, 2.89, 0.08], "In90": [2.88, -2.89, 0.08], "Ga79": [-0.05, 2.94, -2.88], "Ga80": [0.05, -2.94, -2.88], "In112": [-0.1, -2.88, 3.0], "In111": [0.1, 2.88, 3.0], "In107": [-2.86, -0.1, 3.04], "In105": [2.87, 0.1, 3.04], "As84": [-1.36, -4.37, -1.39]}}, "change of HSE06's formation energy in a cell of twice the area, eV": 0.14, "higher_forms_without_the_electronic_search": {"r²SCAN": [{"eV_higher": 1.28, "net_spin_moment_mu_B": 1, "new_bonds_angstrom": {"As83–As100": 2.51, "As88–As100": 2.55, "In92–In107": 3.1, "As100–As103": 2.53, "In107–In112": 2.96}, "broken_bonds_angstrom": {"In92–As100": 3.61, "As100–In107": 3.67, "As100–In112": 4.0}}, {"eV_higher": 1.42, "net_spin_moment_mu_B": 1, "new_bonds_angstrom": {"In75–In91": 2.89, "Ga79–In91": 2.82, "As83–As100": 2.47, "As83–As103": 2.47}, "broken_bonds_angstrom": {"In75–As83": 3.82, "Ga79–As83": 3.94}}]}}, {"charge": "−3", "formation_energy_eV": {"HSE06": 4.85, "HISS": 5.83, "r²SCAN": 4.03}, "in_HSE06": {"net_spin_moment_mu_B": 0, "atoms": [{"atom": "As103", "bonds_angstrom": {"In105": 2.591, "In111": 2.596, "In89": 2.618}, "bond_angles_degrees": [97.6, 98.5, 99.0], "iao_charge": -0.25, "iao_charge_in_the_clean_stack": -0.22}, {"atom": "As100", "bonds_angstrom": {"In107": 2.592, "In112": 2.596, "In92": 2.618}, "bond_angles_degrees": [97.6, 98.5, 99.0], "iao_charge": -0.25, "iao_charge_in_the_clean_stack": -0.22}, {"atom": "As83", "bonds_angstrom": {"Ga79": 2.428, "In91": 2.592, "In75": 2.593}, "bond_angles_degrees": [98.5, 104.1, 104.7], "iao_charge": -0.24, "iao_charge_in_the_clean_stack": -0.17}, {"atom": "As88", "bonds_angstrom": {"Ga80": 2.428, "In90": 2.592, "In73": 2.593}, "bond_angles_degrees": [98.5, 104.2, 104.8], "iao_charge": -0.24, "iao_charge_in_the_clean_stack": -0.17}], "distances_across_the_defect_angstrom": {"As103–As100": 3.37, "As100–As88": 3.58, "As103–As83": 3.58, "As83–As88": 3.71, "As100–As83": 3.72, "As103–As88": 3.72}, "largest_move_of_a_host_atom_angstrom": {"within 5 Å": 0.32, "beyond": 0.07}, "localised_orbitals": [{"eV": 0.06, "spin": "both", "filling": 1.0, "share_on_the_near_atoms": 0.45, "largest_shares": {"As100": 0.11, "As103": 0.1, "As81": 0.04, "As86": 0.04}}, {"eV": 0.12, "spin": "both", "filling": 1.0, "share_on_the_near_atoms": 0.42, "largest_shares": {"As100": 0.1, "As103": 0.1, "As87": 0.05, "As84": 0.05}}, {"eV": 0.19, "spin": "both", "filling": 1.0, "share_on_the_near_atoms": 0.46, "largest_shares": {"As83": 0.08, "As88": 0.08, "As103": 0.07, "As100": 0.06}}, {"eV": 0.51, "spin": "both", "filling": 1.0, "share_on_the_near_atoms": 0.52, "largest_shares": {"As88": 0.15, "As83": 0.15, "As82": 0.05, "As85": 0.05}}], "included_correction_for_periodic_images_eV": 0.24, "near_atoms_angstrom": {"As100": [-1.2, -1.18, 1.37], "As103": [1.2, 1.18, 1.37], "As83": [-1.19, 1.42, -1.29], "As88": [1.19, -1.42, -1.29], "In75": [-2.87, 0.09, -2.75], "In73": [2.87, -0.09, -2.75], "In92": [-2.84, -2.85, 0.2], "In89": [2.84, 2.85, 0.2], "In91": [-2.88, 2.9, 0.0], "In90": [2.89, -2.9, 0.0], "Ga79": [-0.11, 2.94, -2.85], "Ga80": [0.11, -2.94, -2.85], "In112": [-0.08, -2.88, 2.98], "In111": [0.08, 2.88, 2.99], "In107": [-2.88, -0.1, 3.02], "In105": [2.88, 0.1, 3.02], "As84": [-1.35, -4.37, -1.4]}}, "change of HSE06's formation energy in a cell of twice the area, eV": 0.02}], "charges_tried_and_not_held": {"r²SCAN": {"+2": "a hole lay in the stack's own filled states, wholly or in part"}}, "agreement_of_the_functionals": {"formation_energies_of_one_sign": "7 of 7"}, "run_times": ["r²SCAN relaxation in our DFT code, 35 runs (191 to 192 atoms): 85 to 1,362 s each on 16 vCPUs (AMD EPYC, AMD EPYC 9755, Intel Xeon).", "search of the defect's forms with the learned potential PET-MAD, 2 runs (191 atoms): 156 to 197 s each on 16 vCPUs (AMD EPYC).", "r²SCAN single point with a search for lower states in our DFT code, 6 runs (191 to 192 atoms): 127 to 354 s each on 32 vCPUs (AMD EPYC).", "r²SCAN rough single points on the proposed forms in our DFT code, 8 runs (191 atoms): 141 to 323 s each on 16 vCPUs (AMD EPYC, Intel Xeon).", "r²SCAN relaxation in our DFT code, 30 runs (191 atoms): 143 to 1,203 s each on 32 vCPUs (AMD EPYC, AMD EPYC 9755, Intel Xeon).", "relaxations with a learned potential, and not DFT, 11 runs (191 atoms): 3 to 10 s each on one shared H100.", "r²SCAN single point with a search for lower states in our DFT code (191 atoms): 17 s on one H100.", "HSE06 relaxation in our DFT code (192 atoms): 293 s on 32 vCPUs (AMD EPYC).", "HSE06 single point with a search for lower states in our DFT code (192 atoms): 58 s on one H200.", "HSE06 relaxation in our DFT code, 19 runs (191 to 384 atoms): 21 to 540 s each on one H100.", "HSE06 single point with a search for lower states in our DFT code, 16 runs (191 atoms): 59 to 189 s each on one H100.", "HISS single point with a search for lower states in our DFT code, 8 runs (191 to 192 atoms): 73 to 92 s each on one H100.", "TASK single point with a search for lower states in our DFT code, 7 runs (191 atoms): 16 to 22 s each on one H100.", "TASK single point with a search for lower states in our DFT code (192 atoms): 143 s on 32 vCPUs (AMD EPYC)."]}